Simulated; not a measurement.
{"formula": "Ag4RhF7", "space_group": "C2/m", "property": "spin–orbit splittings at the band edges", "method": {"name": "r²SCAN with spin–orbit coupling", "program": "dft", "known_error": "In our tests on 11 semiconductors with no atom heavier than tellurium, r²SCAN's split-off energies were typically 5% under the measured ones (in Carrier and Wei, arXiv:cond-mat/0403409), while its gaps are usually too narrow, and its spin splittings have had only one test against measurement (Sakano et al., arXiv:1205.3005)."}, "notes": ["The bands, and so the gap, were made self-consistent with spin–orbit coupling, with no atom moved.", "The crystal has an inversion, which with time reversal keeps every level twofold, so no band's spins are split.", "Coordinates of k are in the reciprocal axes of the conventional cell.", "The remaining notes are on the crystal's structure and ground state.", "r²SCAN puts Cu's and Ag's filled d levels too high, so such a compound's gap is typically 1 to 2 eV too narrow, and can close."], "caution": "The crystal's structure or ground state is in some doubt; see the notes after the results.", "values": {"r²SCAN_gap_without_the_coupling_eV": 0.53, "r²SCAN_gap_with_the_coupling_eV": 0.49, "valence_top_at": "near k = (0.92, 0.08, −0.5)", "conduction_bottom_at": "Γ", "valence_spin_splitting_meV": 0, "valence_spin_splitting_coefficient_α_eV_Å": 0, "conduction_spin_splitting_meV": 0, "conduction_spin_splitting_coefficient_α_eV_Å": 0}, "structure": {"cell": {"a": 15.772, "b": 3.999, "c": 5.419, "beta": 100.03}, "sites": [["Ag", "4i", 0.3011, 0, 0.8248], ["Ag", "4i", 0.4058, 0, 0.4241], ["Rh", "2a", 0, 0, 0], ["F", "2b", 0, 0.5, 0], ["F", "4i", 0.0678, 0, 0.3415], ["F", "4i", 0.109, 0, -0.1319], ["F", "4i", 0.2597, 0, 0.2732]], "relaxed_in": "r²SCAN", "starting_structure": "a calculated one from the Alexandria database"}, "ground_state": {"method": "r²SCAN", "program": "dft", "energy_above_hull_meV_per_atom": 66, "magnetic_order": "none"}, "notes_on_the_results": {"notes": ["Without the coupling, neither edge is a threefold level that lies clear of the other bands, so no split-off energy is given.", "The remaining notes are on the crystal's structure and ground state.", "The crystal's relaxation moved far from the starting structure."]}, "run_times": {"this_property": ["r²SCAN+SOC single point with band energies (12 atoms, 100 k-points, with a search for the band edges over many further k-points): 45 s on 16 vCPUs (Intel Xeon)."]}}